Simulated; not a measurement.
{"formula": "Mg3BeAl8O16", "space_group": "P6_3mc", "property": "refractive index and optical absorption", "method": {"name": "r²SCAN by independent particles, moved to HSE06's gap, without excitons, local fields, phonons or spin–orbit coupling", "program": "dft", "known_error": "In our tests on 54 crystals with direct gaps over 1.2 eV, it missed the refractive index measured below the gap by 3% on average, while Abbe numbers were about a quarter too high, and absorption near the edge was often only half the measured."}, "notes": ["The onsets share the error of HSE06's gap. In our tests on 19 crystals other than halides to which it gave over 6 eV, HSE06 missed the measured gap, mostly an edge of absorption, by 0.65 eV on average, and was usually too narrow.", "The remaining notes are on the crystal's structure and ground state.", "The gap in r²SCAN is typically 20 to 30% too narrow, by our tests."], "values": {"refractive_index_at_long_wavelengths": 1.67, "electronic_permittivity": 2.8, "refractive_index_at_589_nm": 1.69, "refractive_index_at_589_nm_by_polarisation": {"across c": 1.69, "along c": 1.68}, "birefringence_at_long_wavelengths": 0.003, "birefringence_at_589_nm": 0.003, "abbe_number": 83, "onset_of_direct_absorption_at_1_per_μm_eV": 7.37, "onset_above_band_gap_eV": 0.02, "onset_of_direct_absorption_at_10_per_μm_eV": 7.87, "direct_absorption_at_589_nm_per_μm": 0, "efficiency_of_an_ideal_solar_cell_0.5_μm_thick_by_direct_absorption_percent": 0.0}, "measured": ["Measured: refractive index 1.72 (taaffeite, at 589 nm, mean index).", "Measured: refractive index 1.723 (taaffeite, single crystal, at 589 nm, in the basal plane, natural gemstone 1).", "Measured: refractive index 1.719 (taaffeite, single crystal, at 589 nm, along c).", "Measured: refractive index 1.722 (taaffeite, single crystal, at 589 nm, in the basal plane).", "Measured: refractive index 1.718 (taaffeite, single crystal, at 589 nm, along c).", "Measured: size of the birefringence 0.004 (taaffeite, single crystal, natural gem).", "Measured: size of the birefringence 0.004 (taaffeite, single crystal, at 589 nm)."], "structure": {"cell": {"a": 5.662, "c": 18.38}, "sites": [["Mg", "2a", 0, 0, 0], ["Mg", "2b", "1/3", "2/3", 0.0625], ["Mg", "2b", "1/3", "2/3", 0.2504], ["Be", "2b", "1/3", "2/3", 0.7996], ["Al", "2a", 0, 0, 0.2899], ["Al", "2b", "1/3", "2/3", 0.5331], ["Al", "6c", 0.165, 0.835, 0.6597], ["Al", "6c", 0.4981, 0.5019, 0.405], ["O", "2a", 0, 0, 0.1052], ["O", "2b", "1/3", "2/3", 0.354], ["O", "2b", "1/3", "2/3", 0.7145], ["O", "2b", "1/3", "2/3", 0.9558], ["O", "6c", 0.1477, 0.8523, 0.219], ["O", "6c", 0.1786, 0.8214, 0.8432], ["O", "6c", 0.1848, 0.8152, 0.466], ["O", "6c", 0.4823, 0.5177, 0.6]], "relaxed_in": "r²SCAN", "starting_structure": "a calculated one from the Materials Project"}, "ground_state": {"method": "r²SCAN", "program": "dft", "energy_above_hull_meV_per_atom": 24, "magnetic_order": "none"}, "notes_on_the_results": {"notes": ["Every transition is moved up by 0.99 eV, which makes the least direct gap 7.35 eV, as in HSE06. That is also its band gap.", "The transition across r²SCAN's least direct gap, at Γ, is allowed: its Kane energy 2|p|²/m is 6.06 eV, as a mean over polarisations (9.1 across c and 0.00 along c). That is summed over the 4 transitions within about 0.03 eV of the lowest. Another strong transition lies only 0.09 eV higher, and isn't counted.", "The polarisations' onsets lie close together: their spread, from where one reaches 1 per μm to where all do, is 0.08 eV.", "Up to 14 eV, the mean ε₂, smoothed by 0.1 eV, has a peak of 3.2 at 11.9 eV.", "The remaining notes are on the crystal's structure and ground state.", "The crystal lies 24 meV per atom above another structure of this formula, a measured one (COD 9009303) in space group P6_3mc too but with its atoms arranged differently."]}, "run_times": {"this_property": ["HSE06 single point with band energies (56 atoms, 16 k-points, bands at 4 k-points): 64 s on 16 vCPUs (AMD EPYC).", "r²SCAN single point with independent-particle optics (56 atoms, 50 k-points, 288 bands, k·p interpolation between the k-points): 3.0 min on 4 vCPUs (AMD EPYC).", "r²SCAN single point with independent-particle optics (56 atoms, 50 k-points, 1 k-point for the optics, 95 empty bands): 25 s on 16 vCPUs (AMD EPYC).", "Together these used 36 vCPU-minutes."]}}